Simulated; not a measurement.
{"formula": "IrPtB", "space_group": "P2_1/m", "property": "electric field gradients and quadrupole couplings", "method": {"name": "r²SCAN", "program": "dft", "known_error": "These runs use's own PAW data, which differ from the ground state's."}, "notes": ["The gradients are for atoms at rest. Vzz is the tensor's principal value of largest size. A coupling is the size of eQVzz/h, for the isotope's tabulated quadrupole moment Q (Stone, IAEA, INDC(NDS)-0833, 2021).", "Spin–orbit coupling is left out, which can move the gradients at and beside Ir and Pt. In our tests it moved some heavy elements' by next to nothing, and Bi's in Bi₂Se₃ by over half.", "We haven't compared a gradient at Pt with measurement, so the known error doesn't cover it."], "caution": "Some of these results are doubtful; see the notes after them.", "structure": {"cell": {"a": 5.465, "b": 2.827, "c": 5.685, "beta": 119.48}, "sites": [["Ir", "2e", 0.25, 0.25, 0.374], ["Pt", "2e", 0.2392, 0.25, 0.8768], ["B", "2e", 0.5927, 0.25, 0.3022]], "relaxed_in": "r²SCAN", "starting_structure": "a calculated one from the Alexandria database"}, "values": {"sites": {"Ir": {"Vzz_1e21_V_per_m2": -7.52, "asymmetry": 0.22, "Vzz_axis": "at 90° to its shortest bond (to B)", "isotope": "191Ir", "quadrupole_coupling_size_MHz": 148, "highest_NQR_line_MHz": 74.8}, "Pt": {"Vzz_1e21_V_per_m2": -4.83, "asymmetry": 0.27}, "B": {"Vzz_1e21_V_per_m2": -0.39, "asymmetry": 0.01, "isotope": "11B", "quadrupole_coupling_size_MHz": 0.381, "highest_NQR_line_MHz": 0.191}}}, "ground_state": {"method": "r²SCAN", "program": "dft", "energy_above_hull_meV_per_atom": 77, "magnetic_order": "none"}, "notes_on_the_results": {"notes": ["At Ir, a coarser mesh of k-points changes the gradient by 15%.", "By Löwdin's projections in the DFT code, Ir's d orbitals hold 7.86 electrons, and dxy + dx²−y² − (dxz + dyz)/2 − dz² is −0.07, with z along the axis of Vzz. These counts move charge from anions to cations, so they compare only between sites with like neighbours, and to about 0.03 electron. A positive imbalance makes Vzz more positive, but uneven p orbitals, which aren't counted, often outweigh it.", "The gradient at Pt is what is left of large parts that cancel.", "The gradient at Ir is less sure than the known error says.", "At Pt and B, a coarser mesh of k-points may change the gradient by up to a quarter, or by 0.04 × 10²¹ V/m² where it is small.", "The remaining notes are on the crystal's structure and ground state.", "The crystal lies 77 meV per atom above another structure of this formula, one from our own calculations in space group Fddd."]}, "run_times": {"this_property": ["r²SCAN single point with electric field gradients (6 atoms, 5,130 k-points): 63 s on 4 vCPUs (Intel Xeon).", "r²SCAN single point with electric field gradients on a coarser k-mesh as a check (6 atoms, 2,420 k-points): 26 s on 4 vCPUs (Intel Xeon).", "r²SCAN single point (6 atoms, 1,152 k-points): 47 s on 4 vCPUs (Intel Xeon).", "Together these used 9.1 vCPU-minutes."]}}